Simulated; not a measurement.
{"formula": "C12H14N2O3S", "space_group": "P-1", "property": "Bader charges", "method": {"name": "r²SCAN+rVV10, with Bader's analysis of the density", "program": "our DFT code", "known_error": "In our tests on over 100 crystals, our DFT code's and VASP's mean charges of an element differed by 0.01 e in the median, and by about 0.3 e at most, in perchlorates, where our DFT code's match a calculation with all the electrons."}, "notes": ["Sites are numbered by element in the order of the structure's list, and are given only where an element's atoms differ by 0.05 e or more.", "A Bader charge is not an oxidation state: in a salt it's usually smaller, and in an alloy it also counts how the atoms share the space.", "Our own script averages the atoms' charges, and gives any maximum of the density on a bond between two like atoms of a non-metal or metalloid to those atoms.", "The remaining notes are on the crystal's structure and ground state.", "In a crystal of molecules, the gap in r²SCAN+rVV10 was typically 35 to 45% narrower than by G₀W₀ in our tests."], "caution": "The crystal's structure or ground state is in some doubt; see the notes after the results.", "values": {"mean_charges_e": {"C": 0.37, "H": 0.13, "O": -1.2, "N": -1.3, "S": -0.04}, "charges_of_unlike_sites_e": {"C1": 0.39, "C2": 0.78, "C3": -0.04, "C4": 1.47, "C5": 1.66, "C6": -0.04, "C7": -0.04, "C8": -0.03, "C9": -0.04, "C10": -0.03, "C11": -0.02, "C12": 0.41, "H1": 0.09, "H2": 0.47, "H3": 0.52, "H4": 0.05, "H5": 0.07, "H6": 0.1, "H7": 0.03, "H8": 0.06, "H9": 0.05, "H10": 0.06, "H11": 0.08, "H12": 0.07, "H13": 0.07, "H14": 0.05, "O1": -1.21, "O2": -1.15, "O3": -1.24}, "mean_basin_volumes_Å3": {"C": 9.0, "H": 5.6, "O": 16.2, "N": 12.8, "S": 31.0}}, "structure": {"cell": {"a": 7.119, "b": 8.721, "c": 10.902, "alpha": 75.63, "beta": 75.65, "gamma": 64.82}, "sites": [["C", "2i", -0.0154, 0.3038, 0.4459], ["C", "2i", 0.0623, 0.3122, 0.2124], ["C", "2i", 0.1523, 0.2153, 0.5332], ["C", "2i", 0.168, 0.0465, 0.1234], ["C", "2i", 0.2213, 0.7083, 0.4808], ["C", "2i", 0.2739, 0.8047, 0.0103], ["C", "2i", 0.2557, 0.9726, 0.0029], ["C", "2i", 0.3591, 0.7243, 0.903], ["C", "2i", 0.3271, 0.0579, 0.8867], ["C", "2i", 0.4278, 0.8108, 0.7872], ["C", "2i", 0.4131, -0.0229, 0.7794], ["C", "2i", 0.5067, 0.5962, 0.3202], ["H", "2i", -0.04, 0.4391, 0.4153], ["H", "2i", 0.1204, 0.2941, 0.0254], ["H", "2i", 0.0719, 0.1004, 0.3397], ["H", "2i", 0.0948, 0.2679, 0.6226], ["H", "2i", 0.189, 0.0777, 0.556], ["H", "2i", 0.2187, 0.7392, 0.1007], ["H", "2i", 0.2952, 0.2367, 0.4856], ["H", "2i", 0.3706, 0.5943, 0.9107], ["H", "2i", 0.3203, 0.1863, 0.879], ["H", "2i", 0.4948, 0.7484, 0.703], ["H", "2i", 0.472, 0.043, 0.6903], ["H", "2i", 0.4628, 0.6904, 0.2348], ["H", "2i", 0.4041, 0.3688, 0.6316], ["H", "2i", 0.4038, 0.5317, 0.7041], ["O", "2i", 0.1415, 0.9565, 0.2271], ["O", "2i", 0.3177, 0.59, 0.4041], ["O", "2i", 0.2871, 0.8115, 0.4898], ["N", "2i", 0.0459, 0.227, 0.3314], ["N", "2i", 0.1228, 0.2192, 0.1135], ["S", "2i", -0.0217, 0.4782, 0.8253]], "relaxed_in": "r²SCAN+rVV10", "starting_structure": "a measured one from the Crystallography Open Database"}, "ground_state": {"method": "r²SCAN+rVV10", "program": "our DFT code", "energy_above_hull_meV_per_atom": 180, "magnetic_order": "none"}, "notes_on_the_results": {"notes": ["The remaining notes are on the crystal's structure and ground state.", "The crystal's relaxation moved far from the starting structure.", "Its volume ends 8% smaller than in the measured structure from which it began. The calculation leaves out thermal and zero-point expansion."]}, "run_times": {"this_property": ["Our DFT code, r²SCAN+rVV10 single point with Bader charges (64 atoms, 80 k-points): 62 s on 16 vCPUs (Intel Xeon)."]}}